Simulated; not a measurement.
{"formula": "Mn2CuSb3", "space_group": "P-4m2", "property": "plasma frequency and Fermi velocity", "method": {"name": "r²SCAN", "program": "The DFT code and BoltzTraP2 26.3.1", "known_error": "In our tests on 28 metals, its plasma frequencies missed the measured ones by 13% in the median and were mostly too high, most of all in the magnets Fe and FeSn, at 1.7 and 2.6 times the measured."}, "notes": ["BoltzTraP2 interpolated the bands from 729 irreducible k-points. The sums over the Fermi surface are at 300 K, without spin–orbit coupling. The plasma frequency is Drude's, unscreened. All electrons are taken to have one mean free path λ, which isn't calculated. Correlations that make electrons heavier are left out.", "These are the figures of the magnetic order that is given, and can change much with that order.", "The remaining notes are on the crystal's structure and ground state.", "r²SCAN can give a metal moments that are too large, or that the real one lacks, and can choose the wrong order.", "r²SCAN's large moments on Mn made several metals' volumes over 5% too large in our tests."], "values": {"plasma_frequency_eV": 4.83, "rms_fermi_velocity_1e5_m_per_s": 5.92, "resistivity_times_mean_free_path_1e-16_ohm_m2": 13.4, "lowest_plasma_frequency_eV": 3.59, "highest_plasma_frequency_eV": 5.34, "resistivity_times_mean_free_path_along_best_axis_1e-16_ohm_m2": 11.4, "resistivity_times_mean_free_path_along_worst_axis_1e-16_ohm_m2": 20.9}, "structure": {"cell": {"a": 3.834, "c": 7.865}, "sites": [["Mn", "2g", 0, 0.5, 0.2608], ["Cu", "1a", 0, 0, 0], ["Sb", "1b", 0.5, 0.5, 0], ["Sb", "2g", 0, 0.5, 0.6273]], "relaxed_in": "r²SCAN", "starting_structure": "a calculated one from the Alexandria database"}, "ground_state": {"method": "r²SCAN", "program": "dft", "energy_above_hull_meV_per_atom": 161, "magnetic_order": "antiferromagnetic"}, "notes_on_the_results": {"notes": ["The plasma frequency is 5.34 eV in the ab plane and 3.59 along c, with a root mean square of 4.83. On their own k-mesh, these sums have 0.49 states per eV and atom at the Fermi level.", "The resistivity times λ is 11.4 × 10⁻¹⁶ Ω m² in the ab plane and 20.9 along c, with a harmonic mean of 13.4."]}, "run_times": {"this_property": ["r²SCAN single point with band energies, 5 runs (6 atoms, 784 k-points, spin-polarised): from 16 s (bands at 123 k-points) to 49 s (bands at 729 k-points) on 16 vCPUs, summing to 2.2 min.", "BoltzTraP2, band interpolation and Boltzmann transport, 3 runs (6 atoms, 10 bands): from 10 s (304 irreducible k-points) to 13 s (729 irreducible k-points) on 4 vCPUs (AMD EPYC), summing to 34 s.", "Together these used 38 vCPU-minutes."]}}